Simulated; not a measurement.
{"formula": "NbSeBr3", "space_group": "P2/c", "property": "band gap", "method": {"name": "HSE06, without phonons or spin–orbit coupling, but for the values that name the coupling", "program": "dft", "known_error": "We have no test on such crystals, and in our tests on other compounds of early transition metals HSE06 was usually wider than the measured gap, mostly an edge of absorption, by 0.4 to 1.0 eV."}, "notes": ["Coordinates of k are in the reciprocal axes of the conventional cell."], "values": {"band_gap_eV": 1.69, "gap_type": "indirect", "valence_top_at": "zone-boundary point k = (0, 0.5, 0)", "conduction_bottom_at": "zone-boundary point k = (0.5, 0.5, 0)", "least_direct_gap_eV": 1.82, "least_direct_gap_at": "zone-boundary point k = (0, 0.5, 0)", "band_gap_with_spin_orbit_eV": 1.69}, "structure": {"cell": {"a": 6.604, "b": 6.921, "c": 12.538, "beta": 99.07}, "sites": [["Nb", "4g", 0.0709, 0.142, 0.15], ["Se", "4g", 0.1637, 0.4143, 0.2996], ["Br", "4g", 0.1566, 0.1877, 0.5439], ["Br", "4g", 0.2556, 0.0639, 0.8074], ["Br", "4g", 0.3648, 0.2962, 0.0736]], "relaxed_in": "r²SCAN+rVV10", "starting_structure": "a calculated one from the Materials Project"}, "ground_state": {"method": "r²SCAN+rVV10", "program": "dft", "energy_above_hull_meV_per_atom": 0, "band_gap_eV": 0.96, "magnetic_order": "none"}, "notes_on_the_results": {"notes": ["Spin–orbit coupling doesn't change the gap in r²SCAN on this structure, and so is taken not to change HSE06's."]}, "run_times": {"this_property": ["HSE06 single point with band energies (20 atoms, 36 k-points, bands at 6 k-points): 50 s on 32 vCPUs (AMD EPYC).", "r²SCAN single point, 2 runs (20 atoms): 13 s (24 k-points) and 33 s (72 k-points) on 4 vCPUs.", "r²SCAN single point with band energies, 3 runs (20 atoms, 24 k-points): from 16 s (bands at 20 k-points) to 37 s (bands at 56 k-points) on 4 vCPUs, summing to 74 s.", "r²SCAN+SOC single point with band energies (20 atoms, 24 k-points, with a search for the band edges over many further k-points): 30 s on 16 vCPUs (AMD EPYC).", "Together these used 43 vCPU-minutes.", "Of these, the runs added for a study of the band edges with spin–orbit coupling (methods run: r²SCAN, r²SCAN+SOC) used 16 vCPU-minutes.", "A calculation may also rest on runs that weren't added for it."]}}